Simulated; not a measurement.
{"formula": "(NH4)2C6O8N6", "space_group": "C2/m", "property": "electric field gradients and quadrupole couplings", "method": {"name": "r²SCAN+rVV10", "program": "dft", "known_error": "In our tests on 74 crystals, 83 quadrupole couplings of various elements lay typically 10% from the measured ones, and within 25% four times in five, though small ones can be far off."}, "notes": ["The gradients are for atoms at rest. Vzz is the tensor's principal value of largest size. A coupling is the size of eQVzz/h, for the isotope's tabulated quadrupole moment Q (Stone, IAEA, INDC(NDS)-0833, 2021). A site's number counts its element's sites in the structure's order.", "Our tests had no ²H, and no ¹⁴N in a molecule. Where water or a CH₃, NH₃ or NH₄ group turns, a measured coupling is an average, and can be far smaller."], "caution": "Some of these results are doubtful; see the notes after them.", "values": {"sites": {"C1": {"Vzz_1e21_V_per_m2": 0.81, "asymmetry": 0.9}, "C2": {"Vzz_1e21_V_per_m2": 1.96, "asymmetry": 0.13}, "H1": {"Vzz_1e21_V_per_m2": 2.47, "asymmetry": 0.03, "isotope": "2H", "quadrupole_coupling_size_MHz": 0.171, "highest_NQR_line_MHz": 0.129}, "H2": {"Vzz_1e21_V_per_m2": 3.45, "asymmetry": 0.0, "isotope": "2H", "quadrupole_coupling_size_MHz": 0.238, "highest_NQR_line_MHz": 0.179}, "H3": {"Vzz_1e21_V_per_m2": 2.81, "asymmetry": 0.02, "isotope": "2H", "quadrupole_coupling_size_MHz": 0.194, "highest_NQR_line_MHz": 0.147}, "O1": {"Vzz_1e21_V_per_m2": -22.2, "asymmetry": 0.74, "isotope": "17O", "quadrupole_coupling_size_MHz": 13.7, "highest_NQR_line_MHz": 3.79}, "O2": {"Vzz_1e21_V_per_m2": -20.1, "asymmetry": 0.99, "isotope": "17O", "quadrupole_coupling_size_MHz": 12.5, "highest_NQR_line_MHz": 3.3}, "N1": {"Vzz_1e21_V_per_m2": -7.83, "asymmetry": 0.05, "Vzz_axis": "at 53° to its shortest bond (to C)", "isotope": "14N", "quadrupole_coupling_size_MHz": 3.87, "highest_NQR_line_MHz": 2.95}, "N2": {"Vzz_1e21_V_per_m2": 1.06, "asymmetry": 0.65, "Vzz_axis": "towards a neighbouring H", "isotope": "14N", "quadrupole_coupling_size_MHz": 0.526, "highest_NQR_line_MHz": 0.48}, "N3": {"Vzz_1e21_V_per_m2": -1.91, "asymmetry": 0.76, "Vzz_axis": "at 57° to its shortest bond (to O)", "isotope": "14N", "quadrupole_coupling_size_MHz": 0.943, "highest_NQR_line_MHz": 0.887}}}, "structure": {"cell": {"a": 12.098, "b": 9.772, "c": 5.105, "beta": 114.48}, "sites": [["C", "4g", 0, 0.0731, 0], ["C", "8j", 0.0795, 0.1098, 0.8693], ["H", "4i", 0.2449, 0, 0.6521], ["H", "4i", 0.3958, 0, 0.7839], ["H", "8j", 0.1814, 0.413, 0.5162], ["O", "8j", 0.0586, 0.3424, 0.8246], ["O", "8j", 0.1845, 0.2421, 0.683], ["N", "4i", 0.1261, 0, 0.7958], ["N", "4i", 0.3189, 0, 0.598], ["N", "8j", 0.109, 0.2389, 0.7909]], "relaxed_in": "r²SCAN+rVV10", "starting_structure": "a measured one from the Crystallography Open Database"}, "ground_state": {"method": "r²SCAN+rVV10", "program": "dft", "energy_above_hull_meV_per_atom": 527, "magnetic_order": "none"}, "notes_on_the_results": {"notes": ["By Löwdin's projections, N1's p orbital along the axis of Vzz holds 1.54 electrons, and the two across it 1.17 each on average; N2's p orbital along the axis of Vzz holds 1.39 electrons, and the two across it 1.42 each on average; N3's p orbital along the axis of Vzz holds 1.13 electrons, and the two across it 1.07 each on average. These counts move charge from anions to cations, so they compare only between sites with like neighbours, and to about 0.03 electron. In our tests such counts followed large changes of a gradient, but not always those of about 10%.", "Where the asymmetry is near 1, Vzz's sign and axis say little.", "The remaining notes are on the crystal's structure and ground state.", "Its volume ends 5% smaller than in the measured structure from which it began. The calculation leaves out thermal and zero-point expansion.", "In our tests on crystals of molecules, so narrow a gap in r²SCAN+rVV10 was typically 25 to 40% narrower than HSE06's, which may itself be too narrow."]}, "run_times": {"this_property": ["r²SCAN+rVV10 single point with electric field gradients (30 atoms, 144 k-points): 9 s on 16 vCPUs (AMD EPYC).", "r²SCAN+rVV10 single point (30 atoms, 144 k-points): 13 s on 16 vCPUs (AMD EPYC).", "Together these used 5.9 vCPU-minutes."]}}